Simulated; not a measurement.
{"formula": "V7B4C4", "space_group": "Immm", "property": "relaxed structure and formation energy", "method": {"name": "r²SCAN", "program": "dft", "known_error": "On alloys and other crystals with few anions or none in our tests, it missed measured formation enthalpies by 0.05 eV per atom and volumes by 1.5% on average. Its competing phases and elements may have used any of our builds. Put on one zero, their energies agreed within 0.13 meV per atom in nine of ten, but about one magnetic run in fifty ended in another state."}, "notes": ["A learned potential took the relaxation's first steps, and DFT finished it. No distortion of lower symmetry was looked for, except any that an order of spins or orbitals brings, so the crystal may be unstable against one.", "The hull is built from a list of measured and predicted phases of these elements, in the same method. Most of those were relaxed by a learned potential and then loosely by DFT, which in a few left the potential's cell as it was.", "In our tests the cohesive energies of 22 transition metals missed by 0.4 eV per atom on average, and a compound carries its elements' errors in proportion.", "The states at the Fermi level are averaged over about 0.1 eV.", "A label such as V1 counts that element's sites, in the structure's order.", "The formation energy is relative to bcc V, α-rhombohedral B and graphite.", "Our list of phases has no other structure of this formula, so none was compared."], "structure": {"cell": {"a": 2.946, "b": 2.977, "c": 29.897}, "sites": [["V", "2a", 0, 0, 0], ["V", "4j", 0.5, 0, 0.0824], ["V", "4j", 0.5, 0, 0.2141], ["V", "4j", 0.5, 0, 0.3524], ["B", "4i", 0, 0, 0.471], ["B", "4j", 0.5, 0, 0.4394], ["C", "4j", 0.5, 0, 0.1469], ["C", "4j", 0.5, 0, 0.2849]], "relaxed_in": "r²SCAN", "before_relaxation": {"source": "a calculated one from the Open Quantum Materials Database", "space_group": "Immm", "cell": {"a": 2.95, "b": 2.983, "c": 30.053}, "sites": [["V", "2a", 0, 0, 0], ["V", "4j", 0.5, 0, 0.0824], ["V", "4j", 0.5, 0, 0.2142], ["V", "4j", 0.5, 0, 0.3522], ["B", "4i", 0, 0, 0.4711], ["B", "4j", 0.5, 0, 0.4397], ["C", "4j", 0.5, 0, 0.147], ["C", "4j", 0.5, 0, 0.2848]]}}, "values": {"formation_energy_eV_per_atom": -0.711, "energy_above_hull_meV_per_atom": 24, "cohesive_energy_eV_per_atom": 6.57, "band_gap_eV": 0.0, "states_at_fermi_level_per_eV_per_atom": 0.29, "unenhanced_sommerfeld_coefficient_mJ_per_K2_per_mol_of_atoms": 0.68, "density_g_per_cm3": 5.67, "volume_Å3_per_atom": 8.74, "magnetic_order": "none", "dimensions_of_bonding": 3, "is_polar": false, "nearest_neighbours_Å": {"B–B": 1.73, "V–C": 1.93, "V–B": 2.18}, "neighbours": {"V1": "12 B (8 at 2.27 and 4 at 2.35 Å) and 8 V (4 at 2.87, 2 at 2.95 and 2 at 2.98 Å)", "V2": "1 C at 1.93 Å, 6 B (2 at 2.18 and 4 at 2.19 Å) and 10 V at 2.86 to 2.98 Å", "V3": "6 C (1 at 2.01, 4 at 2.09 and 1 at 2.12 Å) and 12 V at 2.89 to 3.00 Å [VC₆ octahedron]", "V4": "5 C (1 at 2.02 and 4 at 2.09 Å), 1 B at 2.60 Å and 12 V at 2.86 to 2.98 Å [VC₅B octahedron, uneven bonds]", "B1": "3 B (1 at 1.73 and 2 at 1.75 Å) and 6 V (2 at 2.18 and 4 at 2.27 Å)", "B2": "2 B at 1.75 Å (115° apart) and 7 V (4 at 2.19, 2 at 2.35 and 1 at 2.60 Å)", "C1": "6 V (1 at 1.93, 1 at 2.01 and 4 at 2.09 Å)", "C2": "6 V (1 at 2.02, 4 at 2.09 and 1 at 2.12 Å)"}, "lowest_mixture_of_other_formulas": [{"formula": "V6C5", "space_group": "P3_112", "share_of_atoms": 0.489, "formation_energy_eV_per_atom": -0.662, "structure_is_from": "the Materials Project"}, {"formula": "V3B4", "space_group": "P-4m2", "share_of_atoms": 0.467, "formation_energy_eV_per_atom": -0.882, "structure_is_from": "our own calculations"}, {"formula": "C", "share_of_atoms": 0.044}], "energy_above_that_mixture_meV_per_atom": 24}, "notes_on_the_results": {"notes": ["Through its 1 C, V2 shares corners with 5 V (V–C–V 91 to 180°). Through its 6 C, V3 shares edges with 12 V, and corners with 6 V (V–C–V 178 to 180°). Through its 5 C, V4 shares edges with 8 V, and corners with 9 V (V–C–V 91 to 180°). That count leaves out B.", "The relaxed crystal is itself among the listed phases, one built by analogy with a form of Nb₇B₄C₄.", "No lower state came from starting with parallel spins."]}, "run_times": {"relaxation_and_ground_state": ["The learned potential PET-OMat, first guess at the structure, which DFT may not use (15 atoms): 10 s on 4 vCPUs (Intel Xeon).", "r²SCAN single point, 4 runs (15 atoms): from 7 s (240 k-points, light settings) to 14 s (81 k-points, spin-polarised) on 4 vCPUs (AMD EPYC), summing to 46 s.", "r²SCAN single point (15 atoms, 648 k-points): 14 s on 16 vCPUs (Intel Xeon).", "r²SCAN relaxation, 2 runs (15 atoms): 13 s (320 k-points, 7 steps) and 25 s (648 k-points, 4 steps) on 16 vCPUs (Intel Xeon).", "r²SCAN single point with band energies (15 atoms, 400 k-points, bands at 352 k-points): 10 s on 16 vCPUs (AMD EPYC).", "Together these used 20 vCPU-minutes."]}}